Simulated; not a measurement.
{"formula": "MgCoBO4", "space_group": "Pnma", "property": "self-trapping of a carrier as a small polaron", "of": {"carrier": "electron"}, "method": {"name": "r²SCAN supercell at one k-point, searched from several distortions in PBEsol, with the carrier's self-interaction avoided by taking its energy from an orbital of the distorted, neutral cell and its forces from a run with a twentieth of it, and corrected for the cell's size", "program": "VASP 6.6.1, with our DFT code for the permittivities, and pydefect 0.10.1 for the correction", "known_error": "In 34 cases in oxides and halides, of which only three were free holes, it agreed with measurement on whether a carrier traps itself."}, "notes": ["The remaining notes are on the crystal's structure and ground state.", "The gap in r²SCAN is typically 20 to 30% too narrow, by our tests."], "caution": "Some of these results are doubtful; see the notes after them.", "values": {"trapping_energy_eV": null}, "structure": {"cell": {"a": 9.837, "b": 5.682, "c": 4.319}, "sites": [["Mg", "4c", 0.2264, 0.25, 0.4898], ["Co", "4a", 0, 0, 0], ["B", "4c", 0.414, 0.25, 0.9151], ["O", "4c", 0.0532, 0.25, 0.7426], ["O", "4c", 0.4173, 0.25, 0.2526], ["O", "8d", 0.1501, 0.5398, 0.2782]], "relaxed_in": "r²SCAN", "starting_structure": "a guess, made by putting other elements into another crystal's structure, and relaxing or resizing it with learned potentials"}, "ground_state": {"method": "r²SCAN", "program": "our DFT code", "energy_above_hull_meV_per_atom": 0, "magnetic_order": "none"}, "notes_on_the_results": {"notes": ["The supercell has 112 atoms, and its images lie 10.3 Å apart. In that cell, at one mean-value k-point, away from Γ, VASP relaxed two starting distortions with PBEsol, and then with r²SCAN the lowest that stayed localised. In r²SCAN, at that k-point, the undistorted cell's lowest empty orbital is 79% on Co and 18% on O, counting only what lies within spheres about the atoms, which would miss much of it if it is s-like. The electron's level is the energy of the lowest empty orbital of the distorted, neutral cell.", "Self-trapping energy: not settled, since an electron can make low-spin Co high-spin, which this method can't follow. In LiCoO₂, it binds one by only 0.3 eV, where HSE06 gives 1.35 (Hoang and Johannes, 2014).", "In the lowest state whose relaxation finished in r²SCAN, the electron traps itself and gains 0.50 eV over a free one at the conduction-band bottom, and its level lies 1.27 eV below that edge. These numbers, and the structure below, are only for information and may be wrong.", "73% of its orbital is on one Co, with 15% in all on two O nearby. The Co's 6 bonds to O, of 1.88 to 1.95 Å, lengthen by between 0.01 and 0.16 Å.", "These energies already include pydefect's correction for the cell's small size, mostly for the ions' polarisation beyond it. It lowers the electron's energy by 0.22 eV and deepens its level by 0.44 eV, but those parts depend on the supercell. The correction uses a high-frequency permittivity of 3.5 to 5.0 by axis, and a static permittivity of 6.6 to 9.0 by axis."]}, "run_times": {"this_property": ["Our DFT code, r²SCAN single point (28 atoms, 40 k-points): 10 s on 4 vCPUs (Intel Xeon).", "Our DFT code, r²SCAN DFPT Γ-point phonons, permittivity and Born charges with their ground state (28 atoms, 60 k-points, further k-points of its own for the field's response): 1.7 min on 16 vCPUs (Intel Xeon).", "pydefect, finite-size charge corrections, 3 runs: 3 s each on 4 vCPUs (AMD EPYC), summing to 9 s."]}}